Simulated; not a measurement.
{"formula": "GaZr4S8", "space_group": "F-43m", "property": "optical response and colour of a metal", "method": {"name": "r²SCAN", "program": "dft", "known_error": "In our tests on 21 metals, its reflectance near 633 nm missed the measured one by 4 percentage points in the median, but by 19 to 28 in copper, TiN and AuAl₂, and in an earlier test by 38 in VN."}, "notes": ["The spectrum is that of independent particles, without local fields or spin–orbit coupling. The free electrons' damping isn't calculated, but taken as 0.1 eV. The transitions between bands are smeared by 0.1 eV, and their lifetimes, which would smooth peaks and dips, are left out.", "A reflectance is a flat surface's at normal incidence, and the colour is that of its mirror reflection in daylight. They and ε are means over polarisations. The film is free-standing and has that mean ε, and the sunlight is AM1.5G. The sphere is far smaller than the wavelength, and a value for a range is a mean over photon energy.", "The lowest plasmon is taken as the first energy at which ε₁ rises through zero with an ε₂ under 2, or under 5 if that zero is sharp. The strongest peak of energy loss can lie far higher."], "structure": {"cell": {"a": 10.472}, "sites": [["Ga", "4a", 0, 0, 0], ["Zr", "16e", 0.3803, 0.3803, 0.3803], ["S", "16e", 0.1286, 0.1286, 0.1286], ["S", "16e", 0.623, 0.623, 0.623]], "relaxed_in": "r²SCAN", "starting_structure": "a guess, made by putting other elements into another crystal's structure, and relaxing or resizing it with learned potentials"}, "values": {"unscreened_plasma_energy_of_free_electrons_eV": 2.9, "lowest_plasmon_eV": 1.49, "interband_onset_eV": null, "width_of_clear_window_above_plasmon_eV": 0.0, "reflectance_percent": {"450 nm": 35, "550 nm": 19, "633 nm": 12, "650 nm": 10}, "permittivity_at_633_nm": {"ε1": 3.9, "ε2": 0.91}, "interband_ε2": {"0.5 eV": 25, "0.75 eV": 11, "1 eV": 7.0, "1.25 eV": 2.6, "1.5 eV": 1.2, "2 eV": 0.72, "3 eV": 8.9, "5 eV": 4.5}, "colour_CIELAB": {"L*": 50, "a*": -2, "b*": -23, "C*": 23}, "sunlight_absorbed_by_an_opaque_piece_percent": 65, "daylight_through_a_10_nm_film_percent": 83, "absorption_of_a_small_sphere_in_water_um2_per_um3": {"400 to 700 nm": 6.6, "700 to 1350 nm": 21}, "mean_interband_ε2_from_800_to_2500_nm": 8.5}, "ground_state": {"method": "r²SCAN", "program": "dft", "energy_above_hull_meV_per_atom": 43, "magnetic_order": "none"}, "notes_on_the_results": {"notes": ["With the transitions between bands, the lowest plasmon lies at 1.49 eV, where the mean ε₁ rises through zero and ε₂, with the free electrons' part, is 1.5.", "Up to 8 eV, the mean ε₂ of the transitions between bands has local peaks of 9.4 at 2.9 eV and 11 at 5.7 eV. It is already over 1 at 0.3 eV, the lowest energy that is looked at, so no onset is given. But it falls under 1 higher up. Counting only energies below 5 eV, it stays there longest from 1.86 eV, and that stretch ends at 2.40 eV. It is over 1 at the plasmon, so no clear window, in which it would stay under 1, opens there.", "Between 0.5 and 5 eV, a small sphere of it in water absorbs with its most prominent peak at 1.32 eV, where its cross-section for each volume is 57 μm² per μm³ and ε is −2.9 + 2.3i. The sphere's plasmon needs ε₁ near −3.5 and a small ε₂."]}, "run_times": {"this_property": ["r²SCAN single point with independent-particle optics (13 atoms, 6×6×6 k-mesh, 157 bands, k·p interpolation between the k-points): 51 s on 4 vCPUs (AMD EPYC)."]}}